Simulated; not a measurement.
{"formula": "Ba3GeO5", "space_group": "R3m", "property": "vacancy", "of": {"defect": "O vacancy", "charge": 0}, "method": {"name": "r²SCAN supercell, relaxed in a fixed cell", "program": "dft", "known_error": "In 25 pure metals the vacancy's energy was 0.3 eV from the measured one on average and up to 1.1 eV off, and O's in twelve oxides 0.8 eV and up to 1.9; no alloy or metallic compound was checked, and of magnetic compounds only two oxides, whose O vacancies were 0.3 and 0.9 eV too high."}, "notes": ["Only the neutral defect was calculated, though in a crystal with a gap a charged one may cost less.", "An element's sites are numbered in the order in which the structure lists them.", "The remaining notes are on the crystal's structure and ground state.", "The gap in r²SCAN is typically 20 to 30% too narrow, by our tests."], "values": {"formation_energy_with_its_atom_put_in_its_element_eV": null, "element_as": null, "change_of_net_moment_muB": null}, "structure": {"cell": {"a": 7.97, "c": 28.651}, "sites": [["Ba", "9b", 0.1569, 0.8431, 0], ["Ba", "9b", 0.1709, 0.8291, 0.7739], ["Ba", "9b", 0.1718, 0.8282, 0.5516], ["Ge", "3a", 0, 0, 0.226], ["Ge", "3a", 0, 0, 0.443], ["Ge", "3a", 0, 0, 0.6618], ["O", "3a", 0, 0, 0.0584], ["O", "3a", 0, 0, 0.288], ["O", "3a", 0, 0, 0.5042], ["O", "3a", 0, 0, 0.6004], ["O", "3a", 0, 0, 0.8185], ["O", "3a", 0, 0, 0.9421], ["O", "9b", 0.1208, 0.8792, 0.6819], ["O", "9b", 0.2122, 0.7878, 0.0898], ["O", "9b", 0.2125, 0.7875, 0.872]], "relaxed_in": "r²SCAN", "starting_structure": "a calculated one from the Materials Project"}, "ground_state": {"method": "r²SCAN", "program": "dft", "energy_above_hull_meV_per_atom": 60, "magnetic_order": "none"}, "notes_on_the_results": {"notes": ["Its energy isn't settled. Of the 50 atoms over 5.3 Å away, it moves 22 by more than the 0.5 Å that is allowed. The largest such move is Ba's 1.03 Å, so the supercell may be too small for it, or the crystal unstable. The crystal itself has a lower form, into which the defect lets it relax. With the atom put back, the supercell of 81 atoms relaxes to 19 meV per atom under the crystal, or 1.52 eV in all. There O has moved furthest, by 1.08 Å, and to within 0.1 Å the space group is Cm. In a supercell of 81 atoms that repeats every 10.6 Å, the calculation gave 4.05 eV for the vacancy on O4, against O₂ molecules. The vacancy is set against the supercell relaxed without it, which lies 1.52 eV under the undistorted crystal. A lone vacancy's energy in this crystal may be very different, so nothing here counts as a value. A learned potential (PET-OMat) finds the crystal itself ready to distort, as DFT does, so DFT started from the undistorted crystal. Other minima weren't looked for, and one may be lower.", "The remaining notes are on the crystal's structure and ground state.", "The crystal lies 60 meV per atom above another structure of this formula, one from the Materials Project in space group P4/ncc."]}, "run_times": {"this_property": ["The learned potential PET-OMat, relaxations of a supercell with a vacancy (80 atoms, 9 defect positions): 4.1 min on 16 vCPUs (AMD EPYC).", "r²SCAN relaxation in a fixed cell, 11 runs (4 k-points): from 30 s (80 atoms, 12 steps) to 1.8 min (80 atoms, spin-polarised, 7 steps) on 16 vCPUs (AMD EPYC), summing to 10 min.", "r²SCAN single point, 21 runs: from 22 s to 81 s (both of those: 80 atoms, 4 k-points, spin-polarised) on 16 vCPUs (AMD EPYC), summing to 14 min.", "r²SCAN single point, 2 runs (27 atoms): 26 s (12 k-points) and 47 s (36 k-points) on 4 vCPUs (AMD EPYC).", "Together these used 7.7 vCPU-hours.", "Its runs, timed or not, include those on the perfect crystal, but not any shared ones behind its element's energy."]}}